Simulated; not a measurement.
{"formula": "InAsS3", "space_group": "Pnma", "property": "point defect", "of": {"defect": "As on In's site"}, "method": {"name": "DD-RSH-CAM supercell at one k-point, with the atoms held where r²SCAN+rVV10 left them after a search in PBEsol, and corrected for its size", "program": "VASP 6.6.1, with our DFT code for the band gap and the permittivities, and pydefect 0.10.1 for the correction"}, "notes": ["Charges from +2 to 0 were calculated, in a supercell of 60 atoms whose images lie 9.5 Å apart. There, at one mean-value k-point, away from Γ, VASP relaxed eleven defect structures with PBEsol, and then, with r²SCAN+rVV10, the best at each charge that the defect held. A relaxation stops, often at its first step in the second functional, once it is predicted to gain under 4 meV more in the first or 8 meV in the second, and that gain is counted. One that runs out of steps may have up to 50 meV left. The size correction (after Kumagai and Oba) uses a static permittivity of 12 to 30 by axis.", "Only the nearest neighbours are listed, so longer bonds may be left out.", "The remaining notes are on the crystal's structure and ground state.", "The gap in r²SCAN+rVV10 is typically 20 to 30% too narrow, by our tests."], "caution": "Some of these results are doubtful; see the notes after them.", "structure": {"cell": {"a": 9.501, "b": 3.68, "c": 13.216}, "sites": [["In", "4c", 0.1467, 0.25, 0.0414], ["As", "4c", 0.0479, 0.25, 0.634], ["S", "4c", 0.0011, 0.25, 0.8794], ["S", "4c", 0.1583, 0.25, 0.4807], ["S", "4c", 0.3162, 0.25, 0.2001]], "relaxed_in": "r²SCAN+rVV10", "starting_structure": "a guess, made by putting other elements into another crystal's structure, and relaxing or resizing it with learned potentials"}, "values": {"host_band_gap_eV": 1.87, "stable_charges": [2, 1, 0], "further_charges_may_be_stable": true, "transition_levels": [{"charges": "+2/+1", "above_valence_band_eV": 0.33, "below_conduction_band_eV": 1.55}, {"charges": "+1/0", "above_valence_band_eV": 0.7, "below_conduction_band_eV": 1.17}]}, "ground_state": {"method": "r²SCAN+rVV10", "program": "our DFT code", "energy_above_hull_meV_per_atom": 43, "magnetic_order": "none"}, "notes_on_the_results": {"notes": ["VASP then ran DD-RSH-CAM on three of the defect's structures and on the perfect cell, with the atoms held. Those are the states that were stable in r²SCAN or might become so, and the hybrid hasn't tested any other charge. The valence-band top is the perfect cell's highest level, moved by r²SCAN's step from its k-point to the true top, and the gap of 1.9 eV is DD-RSH-CAM's by our DFT code. DD-RSH-CAM's share of exact exchange falls from 100% at short range to 13% at long range, which is the inverse of the crystal's electronic permittivity, and is half way between at 0.4 Å.", "As the Fermi level rises through the gap, the defect's charge goes from +2 to +1, then 0. (+2/+1) lies 0.33 eV above the valence-band top and 1.55 eV below the conduction-band bottom. (+1/0) lies 0.70 eV above the valence-band top and 1.17 eV below the conduction-band bottom. No negative state was found to be stable in the gap.", "Counting from the valence-band top, the study from r²SCAN+rVV10's energies, in HSE06's gap of 1.7 eV, has (+2/+1) at 0.25 eV; (+1/0) at 0.56 eV. That puts (+2/+1) 1.41 eV and (+1/0) 1.10 eV below HSE06's conduction-band bottom.", "At a charge of +2, it has 6 S at 2.28 to 2.76 Å, where In had 6 S at 2.54 to 2.73 Å. At a charge of +1, with one unpaired electron and 61% of the atoms' spin on two S and one As, it has 6 S at 2.31 to 2.83 Å, where In had 6 S at 2.54 to 2.73 Å. At a charge of 0, it has 6 S at 2.35 to 2.89 Å, where In had 6 S at 2.54 to 2.73 Å.", "No run was made at a negative charge, since the search stops where PBEsol shows no level of the defect's own for more electrons, so such a state isn't ruled out.", "The remaining notes are on the crystal's structure and ground state.", "An estimate puts this formula's other structure higher. It rests on a stored DFT result in our DFT code's r²SCAN, shifted by a fit to the scale of our DFT code's r²SCAN+rVV10. Only the shift depends on a structure that a learned potential relaxed."], "on_the_method": {"known_error": "This sort of defect wasn't checked systematically, but donors' levels deeper than 0.1 eV were 0.4 eV from measured ones on average, and anion vacancies' 0.2 eV."}}, "run_times": {"this_property": ["Our DFT code, r²SCAN DFPT permittivity and Born charges with their ground state (20 atoms, 60 k-points, further k-points of its own for the field's response): 2.1 min on 16 vCPUs (AMD EPYC).", "Our DFT code, RPA@r²SCAN dielectric matrix at one q-point with its ground state (20 atoms, 3 k-points, 1,928 empty bands, 150 eV screening cutoff): 1.9 min on 16 vCPUs (Intel Xeon).", "Our DFT code, DD-RSH-CAM single point (20 atoms, 32 k-points): 93 s on 32 vCPUs (AMD EPYC).", "Our DFT code, DD-RSH-CAM's screened stand-in single point with band energies (20 atoms, 32 k-points, bands at 4 k-points): 1.7 min on 32 vCPUs (AMD EPYC).", "Our DFT code, r²SCAN single point, 2 runs (20 atoms): 17 s (20 k-points) and 25 s (84 k-points) on 4 vCPUs (AMD EPYC).", "Our DFT code, r²SCAN single point with band energies (20 atoms, 20 k-points, bands at 68 k-points): 10 s on 16 vCPUs (AMD EPYC).", "Our DFT code, r²SCAN single point with band energies, 3 runs (20 atoms, 20 k-points): from 14 s (bands at 7 k-points) to 28 s (bands at 18 k-points) on 4 vCPUs (AMD EPYC), summing to 58 s.", "Our DFT code, HSE06 single point with band energies (20 atoms, 32 k-points, bands at 3 k-points): 3.2 min on 32 vCPUs (Intel Xeon).", "Our DFT code, r²SCAN single point with band energies (20 atoms, 48 k-points, bands at 4 k-points): 23 s on 4 vCPUs (Intel Xeon).", "Our DFT code, r²SCAN DFPT Γ-point phonons, permittivity and Born charges with their ground state (20 atoms, 60 k-points, further k-points of its own for the field's response): 4.6 min on 16 vCPUs (Intel Xeon).", "pydefect, finite-size charge corrections, 10 runs: 2 to 4 s each on 4 vCPUs, summing to 28 s.", "Its runs, timed or not, include those on the perfect crystal, and the semilocal search for the defect's structures."]}}